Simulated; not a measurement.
{"formula": "Ca2Sc3Sn4", "space_group": "P2_1/c", "property": "Mössbauer parameters", "of": {"nucleus": "119Sn"}, "method": {"name": "r²SCAN", "program": "dft", "known_error": "In our tests its isomer shifts missed 27 measured ones by 0.12 mm/s on average, and its splittings were typically a quarter off, and too large for tin(II)."}, "notes": ["The parameters are for atoms at rest. Velocities are for the γ ray of 23.87 keV. The splitting has the sign of eQVzz, for the excited level's tabulated quadrupole moment Q of −132 mb (Stone, IAEA, INDC(NDS)-0833, 2021). A site's number counts its element's sites in the structure's order.", "The hyperfine field rests on the calculated magnetic order, leaves out its orbital and dipolar parts, and isn't given as a value. At Sb in Pd₂MnSb it was 15% too large (Phys. Rev. C 13, OSTI 7362589).", "The isomer shift is against CaSnO₃ or SnO₂, from the density at the nucleus by a straight line that is fitted to the measured shifts of 27 sites. How well it ranks similar crystals hasn't been tested.", "Spin–orbit coupling is left out, which can move the gradients at and beside Sn. In our tests it moved some heavy elements' by next to nothing, and Bi's in Bi₂Se₃ by over half.", "The gradients are those of the magnetic state, whose order, uneven filling of the orbitals or slight distortion can give a site a gradient or an asymmetry that the structure's symmetry forbids."], "caution": "The crystal's structure or ground state is in some doubt; see the notes after the results.", "values": {"sites": {"Sn1": {"isomer_shift_mm_per_s": 1.85, "quadrupole_splitting_mm_per_s": -1.4, "Vzz_1e21_V_per_m2": 16.2, "asymmetry": 0.49, "Vzz_axis": "towards a neighbouring Sn", "contact_hyperfine_field_T": null}, "Sn2": {"isomer_shift_mm_per_s": 1.87, "quadrupole_splitting_mm_per_s": -1.63, "Vzz_1e21_V_per_m2": 19.4, "asymmetry": 0.29, "Vzz_axis": "towards a neighbouring Sn", "contact_hyperfine_field_T": null}}, "mean_isomer_shift_mm_per_s": 1.86}, "structure": {"cell": {"a": 7.96, "b": 8.088, "c": 7.656, "beta": 107.77}, "sites": [["Ca", "4e", 0.3119, 0.1786, 0.44], ["Sc", "2a", 0, 0, 0], ["Sc", "4e", 0.2515, 0.6658, 0.2488], ["Sn", "4e", 0.0017, 0.1312, 0.6364], ["Sn", "4e", 0.4124, 0.5393, 0.64]], "relaxed_in": "r²SCAN", "starting_structure": "a calculated one from the Alexandria database"}, "ground_state": {"method": "r²SCAN", "program": "dft", "energy_above_hull_meV_per_atom": 0, "magnetic_order": "ferromagnetic", "kind_of_order_is_decided_in_this_method": false}, "notes_on_the_results": {"notes": ["At Sn1 the calculation gives a contact hyperfine field of −3.5 T, counted as positive along the crystal's net spin moment.", "At Sn2 the calculation gives a contact hyperfine field of −3.0 T, counted as positive along the crystal's net spin moment.", "By Löwdin's projections, Sn1's valence shell holds 1.43 s and 3.37 p electrons, of which the p orbital along the axis of Vzz holds 0.95 electrons, and the two across it 1.21 each on average; Sn2's valence shell holds 1.43 s and 3.39 p electrons, of which the p orbital along the axis of Vzz holds 0.92 electrons, and the two across it 1.24 each on average. These counts move charge from anions to cations, so they compare only between sites with like neighbours, and to about 0.03 electron. In our tests such counts followed large changes of a gradient, but not always those of about 10%. In a few test crystals an s electron was worth about +3.6 mm/s of shift, and a p electron −0.4.", "The remaining notes are on the crystal's structure and ground state.", "The magnetic order is undecided, since the lowest states are too close to rank with confidence. DFT often gives a metal weak moments that the real one lacks, so this one's may not be real."]}, "run_times": {"this_property": ["r²SCAN single point with electric field gradients, 2 runs (18 atoms, spin-polarised): 1.8 min (192 k-points) and 3.2 min (392 k-points) on 16 vCPUs.", "r²SCAN single point (18 atoms, 224 k-points, spin-polarised): 2.3 min on 16 vCPUs (AMD EPYC).", "Together these used 1.9 vCPU-hours."]}}